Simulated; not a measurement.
{"formula": "Ti5Rh6Sn", "space_group": "Immm", "property": "relaxed structure and formation energy", "method": {"name": "r²SCAN", "program": "dft", "known_error": "On alloys and other crystals with few anions or none in our tests, it missed measured formation enthalpies by 0.05 eV per atom and volumes by 1.5% on average. Its competing phases and elements may have used any of our builds. Put on one zero, their energies agreed within 0.13 meV per atom in nine of ten, but about one magnetic run in fifty ended in another state."}, "notes": ["DFT took every step of the relaxation. No distortion of lower symmetry was looked for, except any that an order of spins or orbitals brings, so the crystal may be unstable against one.", "The values with spin–orbit coupling rest on a further run, with no atom moved and the spins started along c. All the others leave it out.", "The hull is built from a list of measured and predicted phases of these elements, in the same method. Most of those were relaxed by a learned potential and then loosely by DFT, which in a few left the potential's cell as it was.", "In our tests the cohesive energies of 22 transition metals missed by 0.4 eV per atom on average, and a compound carries its elements' errors in proportion.", "The states at the Fermi level are averaged over about 0.1 eV.", "A label such as Ti1 counts that element's sites, in the structure's order.", "The formation energy is relative to ω-Ti (lower in r²SCAN than its usual form), fcc Rh and grey Sn.", "Our list of phases has no other structure of this formula, so none was compared.", "r²SCAN puts grey tin, the reference for Sn, about 0.1 eV per atom too far below white tin, the metal (against the real difference in Mehl et al., arXiv:2010.07168). So a metal's formation energy can be about 0.1 eV too high for each Sn atom, as our fit to measured intermetallics also finds, with a wide scatter. That changes its energy above the hull only where elemental Sn is a competing phase.", "r²SCAN can give a metal moments that are too large, or that the real one lacks, and can choose the wrong order."], "values": {"formation_energy_eV_per_atom": -0.782, "energy_above_hull_meV_per_atom": 32, "cohesive_energy_eV_per_atom": 5.73, "band_gap_eV": 0.0, "states_at_fermi_level_per_eV_per_atom": 0.5, "unenhanced_sommerfeld_coefficient_mJ_per_K2_per_mol_of_atoms": 1.19, "density_g_per_cm3": 8.97, "volume_Å3_per_atom": 15.05, "magnetic_order": "antiferromagnetic", "kind_of_order_is_decided_in_this_method": true, "net_moment_μB_per_formula_unit": 0.0, "formation_energy_with_spin_orbit_eV_per_atom": -0.78, "band_gap_with_spin_orbit_eV": 0.0, "states_at_fermi_level_with_spin_orbit_per_eV_per_atom": 0.5, "dimensions_of_bonding": 3, "is_polar": false, "nearest_neighbours_Å": {"Ti–Rh": 2.6, "Rh–Sn": 2.67}, "neighbours": {"Ti1": "8 Rh (4 at 2.77 and 4 at 2.78 Å) and 4 Ti at 2.81 Å [cuboctahedron]", "Ti2": "8 Rh (2 at 2.60, 4 at 2.69 and 2 at 2.76 Å), 2 Ti at 2.97 Å and 2 Sn at 3.04 Å [cuboctahedron]", "Ti3": "8 Rh (2 at 2.62 and 6 at 2.77 Å) and 4 Ti (2 at 2.81 and 2 at 2.97 Å) [cuboctahedron]", "Rh1": "6 Ti (2 at 2.62, 2 at 2.76 and 2 at 2.78 Å), 2 Sn at 2.67 Å and 4 Rh at 2.97 Å", "Rh2": "7 Ti (1 at 2.60, 2 at 2.69 and 4 at 2.77 Å), 1 Sn at 2.70 Å and 4 Rh (2 at 2.87 and 2 at 2.97 Å)", "Sn": "8 Rh (4 at 2.67 and 4 at 2.70 Å) and 4 Ti at 3.04 Å [cuboctahedron]"}, "lowest_mixture_of_other_formulas": [{"formula": "Ti9Rh11", "space_group": "I4/m", "share_of_atoms": 0.714, "formation_energy_eV_per_atom": -0.842, "structure_is_from": "our own calculations"}, {"formula": "Ti7Rh7Sn6", "space_group": "Cm", "share_of_atoms": 0.238, "formation_energy_eV_per_atom": -0.736, "structure_is_from": "our own calculations"}, {"formula": "Rh2TiSn", "space_group": "I4/mmm", "share_of_atoms": 0.048, "formation_energy_eV_per_atom": -0.783, "structure_is_from": "OQMD"}], "energy_above_that_mixture_meV_per_atom": 32}, "structure": {"cell": {"a": 4.186, "b": 6.981, "c": 12.359}, "sites": [["Ti", "2a", 0, 0, 0], ["Ti", "4i", 0, 0, 0.3222], ["Ti", "4j", 0.5, 0, 0.1519], ["Rh", "4h", 0, 0.238, 0.5], ["Rh", "8l", 0, 0.2577, 0.1706], ["Sn", "2d", 0.5, 0, 0.5]], "relaxed_in": "r²SCAN", "before_relaxation": {"source": "a calculated one from the Alexandria database", "space_group": "Immm", "cell": {"a": 4.182, "b": 7.044, "c": 12.487}, "sites": [["Ti", "2a", 0, 0, 0], ["Ti", "4i", 0, 0, 0.3307], ["Ti", "4j", 0.5, 0, 0.1653], ["Rh", "4h", 0, 0.2608, 0.5], ["Rh", "8l", 0, 0.2459, 0.17], ["Sn", "2d", 0.5, 0, 0.5]]}}, "run_times": {"relaxation_and_ground_state": ["The learned potential PET-MAD, first guess at the structure, which DFT may not use (12 atoms): 18 s on 4 vCPUs (AMD EPYC).", "r²SCAN single point, 17 runs (12 atoms): from 14 s (192 k-points, light settings) to 42 s (192 k-points, spin-polarised, light settings) on 4 vCPUs (AMD EPYC), summing to 7.4 min.", "r²SCAN single point, 22 runs (spin-polarised): from 9 s (12 atoms, 240 k-points, light settings) to 51 s (24 atoms, 240 k-points) on 16 vCPUs (AMD EPYC), summing to 11 min.", "r²SCAN relaxation, 6 runs: from 14 s (12 atoms, 243 k-points, 6 steps) to 90 s (12 atoms, 480 k-points, spin-polarised, 6 steps) on 16 vCPUs (AMD EPYC), summing to 4.1 min.", "r²SCAN relaxation (12 atoms, 96 k-points, 7 steps): 28 s on 4 vCPUs (AMD EPYC).", "r²SCAN single point with band energies (24 atoms, 240 k-points, bands at 130 k-points, spin-polarised): 83 s on 16 vCPUs (AMD EPYC).", "r²SCAN single point with density of states (24 atoms, 64 k-points, 512-point k-mesh for the density of states, spin-polarised): 40 s on 16 vCPUs (AMD EPYC).", "r²SCAN+SOC single point with density of states (24 atoms, 64 k-points, 512-point k-mesh for the density of states): 3.0 min on 16 vCPUs (AMD EPYC).", "Together these used 5.9 vCPU-hours."]}}